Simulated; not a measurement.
{"formula": "Ag2NiGaF8", "space_group": "P2/m", "property": "effective masses", "method": {"name": "r²SCAN+U without spin–orbit coupling or phonons, as the bare bands' conductivity masses, averaged over each edge's carriers at 300 K", "program": "The DFT code and BoltzTraP2 26.3.1"}, "notes": ["A carrier's mass is the harmonic mean over directions.", "The distance to the next band is the least at one k-point, among the states within 0.1 eV of the edge.", "A density-of-states mass is that of one band with both spins which would hold as many carriers.", "The moments are held in their order, which a real crystal may have lost at 300 K. Another order, even of nearly the same energy, can halve or double a heavy mass.", "Values are capped at 50 mₑ. A heavier mass is only rough, and the interpolation's noise can make it far too light.", "These masses can depend strongly on the U, and with the same U two codes differed by a quarter in one of our tests. Real carriers in such a crystal may hop as small polarons, which are left out.", "Coordinates of k are in the reciprocal axes of the conventional cell.", "The remaining notes are on the crystal's structure and ground state.", "r²SCAN+U can choose the wrong magnetic order, or give one to a crystal that really has none."], "caution": "Some of these results are doubtful; see the notes after them.", "values": {"electron_mass_mₑ": 6.8, "electron_masses_by_direction_mₑ": {"along [101]": 4.4, "along b": 5.1, "along [10−1]": "over 50"}, "electron_density_of_states_mass_mₑ": 5.2, "effective_density_of_conduction_states_at_300_K_per_cm3": 3e+20, "conduction_bottom_at": "zone-boundary point k = (0, 0.5, 0.5)", "distance_to_the_next_conduction_band_of_its_spin_eV": 3.44, "distance_to_the_conduction_bottom_of_the_other_spin_eV": 2.73, "hole_mass_mₑ": 14, "hole_masses_by_direction_mₑ": {"along [101]": 6.4, "along b": 22, "along [10−1]": "over 50"}, "hole_density_of_states_mass_mₑ": 15, "effective_density_of_valence_states_at_300_K_per_cm3": 1.5e+21, "valence_top_at": "Γ", "distance_to_the_next_valence_band_of_its_spin_eV": 0.38, "distance_to_the_valence_top_of_the_other_spin_eV": 0.46}, "structure": {"cell": {"a": 5.093, "b": 6.25, "c": 5.068, "beta": 94.18}, "sites": [["Ag", "2i", 0, 0.2571, 0], ["Ni", "1g", 0.5, 0, 0.5], ["Ga", "1h", 0.5, 0.5, 0.5], ["F", "2m", 0.1861, 0, 0.2472], ["F", "2n", 0.1875, 0.5, 0.2772], ["F", "4o", 0.3668, 0.2668, 0.6953]], "relaxed_in": "r²SCAN+U (U = 2.4 eV on Ni)", "starting_structure": "a calculated one from the Alexandria database"}, "ground_state": {"method": "r²SCAN+U", "program": "dft", "energy_above_hull_meV_per_atom": 55, "magnetic_order": "ferromagnetic"}, "notes_on_the_results": {"notes": ["Electrons, whose edge lies at the zone-boundary point k = (0, 0.5, 0.5): 4.41 mₑ along [101], 5.09 along b and 62 along [10−1], with a harmonic mean of 6.83. Their density-of-states mass, that of one band with both spins which would hold as many carriers as all their valleys do, is 5.19 mₑ. At the edge's own wavevector, the next band of its spin lies 3.55 eV higher. Among the states within 0.1 eV of the edge, that vertical distance falls to about 3.44 eV. The other spin's edge lies about 2.73 eV higher.", "Holes, whose edge lies at Γ: 6.36 mₑ along [101], 22.2 along b and 230 along [10−1], with a harmonic mean of 14.5. Their density-of-states mass, that of one band with both spins which would hold as many carriers as all their valleys do, is 15.0 mₑ. At the edge's own wavevector, the next band of its spin lies 0.74 eV lower. Among the states within 0.1 eV of the edge, that vertical distance falls to about 0.38 eV. The other spin's edge lies about 0.46 eV lower.", "The gap of these bands, 0.11 eV, is well under HSE06's, 0.56, but HSE06 can overstate the gaps of such compounds, so either may be the nearer.", "The real crystal may be a metal, without these band edges.", "The remaining notes are on the crystal's structure and ground state.", "The crystal has moments on Ag, which has no U, and in our tests on such compounds so narrow a gap in r²SCAN+U was typically a seventh of HSE06's."], "on_the_method": {"known_error": "We have no test on magnets or on bands as narrow as its electrons' and holes', whose masses depend strongly on the functional and the U, and whose real carriers often hop as small polarons."}}, "run_times": {"this_property": ["r²SCAN+U single point with band energies, 5 runs (12 atoms, 256 k-points, spin-polarised): from 16 s (bands at 21 k-points) to 34 s (bands at 320 k-points) on 16 vCPUs (AMD EPYC), summing to 2.0 min.", "BoltzTraP2, band interpolation and Boltzmann transport (12 atoms, 4 bands, 372 irreducible k-points): 5 s on 4 vCPUs (Intel Xeon).", "Together these used 33 vCPU-minutes."]}}